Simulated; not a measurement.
{"formula": "PuCl5F", "space_group": "Imm2", "property": "magnetic ground state among collinear orders", "method": {"name": "r²SCAN+rVV10", "program": "dft", "known_error": "On compounds of Ce, Yb and the actinides in our tests, it told rightly whether a magnet has a net moment or is an antiferromagnet in 29 of 41, and gave moments to 30 of 43 that have no magnetic order."}, "notes": ["The moments are spins alone, and a site's is that within a sphere whose radius is about 0.4 of its atom's shortest bond.", "A label such as Cl1 counts that element's sites, in the structure's order.", "The values with spin–orbit coupling rest on a further run, with no atom moved and the spins started along c. All the others leave it out. A small change in an actinide's spin doesn't show that the coupling matters little.", "The polarisation is averaged over about 0.1 eV.", "A partly filled 5f shell has several states in r²SCAN, and a calculation can end in one that is up to 0.1 eV per atom above the lowest, with another gap and another ranking of the magnetic orders.", "The moments on plutonium are the spins alone, without the orbital moment, which opposes the spin and is usually as large or larger. The real moments on plutonium, and their order, may be quite different, or they may vanish.", "r²SCAN+rVV10 can give a metal moments that are too large, or that the real one lacks, and can choose the wrong order."], "caution": "Some of these results are doubtful; see the notes after them.", "values": {"magnetic_order": "ferromagnetic", "kind_of_order_is_decided_in_this_method": false, "net_moment_μB_per_formula_unit": 3.5, "magnetisation_T": 0.2, "site_moments_μB": {"Pu": [3.56, 3.49], "Cl1": -0.11, "Cl2": -0.02, "Cl3": [-0.1, -0.16]}, "spin_polarisation_at_fermi_level_percent": 95, "with_spin_orbit": {"sizes_of_spin_moments_μB": {"Pu": 3.24}, "net_spin_moment_μB_per_formula_unit": 3.38}, "without_it_on_the_same_k_points": {"sizes_of_spin_moments_μB": {"Pu": 3.5}, "net_spin_moment_μB_per_formula_unit": 3.53}, "list_of_orders": [{"order": "spins opposed in all of the Pu–Pu pairs at 4.60 Å and half at 7.12 Å", "energy_meV_per_magnetic_atom": -21}, {"order": "parallel spins", "energy_meV_per_magnetic_atom": 0}, {"order": "spins opposed in none of the Pu–Pu pairs at 4.60 Å and half at 7.12 Å", "energy_meV_per_magnetic_atom": 1.9}, {"order": "spins opposed in none of the Pu–Pu pairs at 4.60 Å and all at 7.12 Å", "energy_meV_per_magnetic_atom": 3.4}]}, "structure": {"cell": {"a": 4.579, "b": 10.533, "c": 8.48}, "sites": [["Pu", "2a", 0, 0, 0], ["Cl", "2a", 0, 0, 0.294], ["Cl", "4c", 0.2504, 0, 0.6931], ["Cl", "4d", 0, 0.2349, 0.9829], ["F", "2b", 0, 0.5, 0.519]], "relaxed_in": "r²SCAN+rVV10", "starting_structure": "a calculated one from the Alexandria database"}, "ground_state": {"method": "r²SCAN+rVV10", "program": "dft", "energy_above_hull_meV_per_atom": 181}, "notes_on_the_results": {"notes": ["By their coarse meshes of k-points, the list's energies can be several meV off.", "The magnetic order is undecided, since an order that lay near or below parallel spins in rougher runs has no final run on this structure. The values are for the lowest that has one. The pairs that F bridges at over 140° are Pu–F–Pu at 4.58 Å (172°).", "This is the lowest state found from eight collinear starts. The list's distances and energies, per Pu, are from rougher runs with fewer k-points, on the structure to which parallel spins first relaxed. With the two compared states relaxed and with the full k-points, the best other state lies 9.7 meV per Pu higher.", "Parallel spins gain 10.9 meV per Pu by a distortion that changes the crystal's symmetry, to which an opposed order led. Much of that gain may come from another filling of the f orbitals, and not from the atoms' moves.", "A distortion to a lower symmetry shifts atoms by up to 0.04 Å, which is averaged out in the structure that is given. Before that averaging, half of Pu has 2 F at 2.27 and 2.28 Å and half has 2 F at 2.32 Å.", "Another order, which lay 1.9 meV per Pu above parallel spins in the rougher runs, has no final run on this state's structure. So their lead may be smaller.", "The list's differences are far larger than the final runs', so its states probably have other fillings of the orbitals, and those differences aren't couplings of the spins.", "r²SCAN puts the filled 5f levels of plutonium too high and the empty ones too low, which can close a gap, and then makes its magnetic order and spin polarisation unreliable. Such salts are usually insulators, so the real crystal may well have a gap."]}}